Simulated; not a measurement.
{"formula": "Ca3In2Ge3O12", "space_group": "Ia-3d", "property": "relaxed structure and formation energy", "method": {"name": "r²SCAN", "program": "dft", "known_error": "On oxides and halides in our tests, it missed measured formation enthalpies by 0.07 eV per atom and volumes by 1% on average. Its competing phases and elements may have used any of our builds. Put on one zero, their energies agreed within 0.13 meV per atom in nine of ten, but about one magnetic run in fifty ended in another state."}, "notes": ["A learned potential took the relaxation's first steps, and DFT finished it. No distortion of lower symmetry was looked for, except any that an order of spins or orbitals brings, so the crystal may be unstable against one.", "The hull is built from a list of measured and predicted phases of these elements, in the same method. Most of those were relaxed by a learned potential and then loosely by DFT, which in a few left the potential's cell as it was.", "Our list of phases has no other structure of this formula, so none was compared.", "The relaxed crystal is itself among the listed phases, one from the Materials Project.", "The gap in r²SCAN is typically 20 to 30% too narrow, by our tests."], "structure": {"cell": {"a": 12.602}, "sites": [["Ca", "24c", 0.125, 0, 0.25], ["In", "16a", 0, 0, 0], ["Ge", "24d", 0.375, 0, 0.25], ["O", "96h", 0.0349, 0.0552, 0.6578]], "relaxed_in": "r²SCAN", "before_relaxation": {"source": "a calculated one from the Materials Project", "space_group": "Ia-3d", "cell": {"a": 12.756}, "sites": [["Ca", "24c", 0.125, 0, 0.25], ["In", "16a", 0, 0, 0], ["Ge", "24d", 0.375, 0, 0.25], ["O", "96h", 0.034, 0.0544, 0.6581]]}}, "values": {"formation_energy_eV_per_atom": -2.416, "energy_above_hull_meV_per_atom": 0, "cohesive_energy_eV_per_atom": 5.25, "band_gap_eV": 3.53, "gap_is_direct": true, "least_direct_gap_eV": 3.53, "density_g_per_cm3": 5.04, "volume_Å3_per_atom": 12.51, "magnetic_order": "none", "dimensions_of_bonding": 3, "is_polar": false, "nearest_neighbours_Å": {"Ge–O": 1.77, "In–O": 2.15, "Ca–O": 2.43}, "neighbours": {"Ca": "8 O (4 at 2.43 and 4 at 2.53 Å)", "In": "6 O at 2.15 Å [InO₆ octahedron]", "Ge": "4 O at 1.77 Å [GeO₄ tetrahedron, angles 100 to 114°]", "O": "1 Ge at 1.77 Å, 1 In at 2.15 Å (Ge–O–In 128°) and 2 Ca at 2.43 and 2.53 Å"}, "shortest_distances_of_other_pairs_Å": {"Ca–Ge": 3.15, "Ca–In": 3.52, "In–Ge": 3.52, "Ca–Ca": 3.86, "Ge–Ge": 3.86}, "lowest_mixture_of_other_formulas": [{"formula": "CaGeO3", "space_group": "I4_1/a", "share_of_atoms": 0.75, "formation_energy_eV_per_atom": -2.536, "structure_is_from": "the Materials Project"}, {"formula": "In2O3", "space_group": "Ia-3", "share_of_atoms": 0.25, "formation_energy_eV_per_atom": -1.851, "structure_is_from": "the Materials Project"}], "energy_above_that_mixture_meV_per_atom": -52}, "notes_on_the_results": {"notes": ["Through its 8 O, Ca shares edges with 4 Ca, 4 In and 2 Ge, and corners with 4 Ge. Through its 6 O, In shares edges with 6 Ca, and corners with 6 Ge. Through its 4 O, Ge shares edges with 2 Ca, and corners with 4 Ca and 4 In.", "The formation energy is relative to fcc Ca, tetragonal In, diamond Ge and O₂ molecules.", "No moments survive from a start with parallel spins.", "The band gap is direct, at Γ."]}, "run_times": {"relaxation_and_ground_state": ["The learned potential PET-MAD, first guess at the structure, which DFT may not use (80 atoms): 17 s on 4 vCPUs (Intel Xeon).", "r²SCAN single point, 2 runs (80 atoms): 63 s (4×4×4 k-mesh) and 2.0 min (3×3×3 k-mesh, spin-polarised) on 4 vCPUs (Intel Xeon Platinum 8259CL).", "r²SCAN relaxation (80 atoms, 3×3×3 k-mesh, 4 steps): 29 s on 4 vCPUs (AMD EPYC 9R45).", "r²SCAN single point with band energies, 2 runs (80 atoms, 3×3×3 k-mesh): 52 s (bands at 2 k-points) and 2.1 min (bands at 8 k-points) on 4 vCPUs (Intel Xeon).", "Together these used 27 vCPU-minutes."]}}